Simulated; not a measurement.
{"formula": "Pa(SO4)2I", "space_group": "P-3m1", "property": "band gap", "method": {"name": "HSE06, without phonons or spin–orbit coupling, but for the values that name the coupling", "program": "dft", "known_error": "In our three tests on gaps that end in an empty f level, HSE06 without spin–orbit coupling lay 0 to 1.1 eV above the measured optical gap."}, "notes": ["The change that spin–orbit coupling makes to the gap is from HSE06 made self-consistent with it.", "The remaining notes are on the crystal's structure and ground state.", "Few compounds of Pa have been made, so a missing competing phase is likelier than usual."], "structure": {"cell": {"a": 6.046, "c": 6.362}, "sites": [["Pa", "1a", 0, 0, 0], ["S", "2d", "1/3", "2/3", 0.2146], ["I", "1b", 0, 0, 0.5], ["O", "2d", "1/3", "2/3", 0.4374], ["O", "6i", 0.202, 0.798, 0.1223]], "relaxed_in": "r²SCAN", "starting_structure": "a calculated one from the Alexandria database"}, "values": {"band_gap_eV": 1.72, "gap_type": "indirect", "valence_top_at": "L", "conduction_bottom_at": "A", "least_direct_gap_eV": 1.78, "least_direct_gap_at": "L", "band_gap_with_spin_orbit_eV": 1.34, "gap_type_with_spin_orbit": "direct, or nearly so", "least_direct_gap_with_spin_orbit_eV": 1.34}, "ground_state": {"method": "r²SCAN", "program": "dft", "energy_above_hull_meV_per_atom": 54, "band_gap_eV": 1.04, "band_gap_with_spin_orbit_eV": 0.73, "magnetic_order": "none"}, "run_times": {"this_property": ["HSE06 single point with band energies, 2 runs (12 atoms): 17 s (18 k-points, bands at 1 k-point) and 91 s (5×5×5 k-mesh, bands at 5 k-points) on 16 vCPUs (Intel Xeon).", "HSE06+SOC single point with band energies (12 atoms, 18 k-points, bands at 1 k-point): 75 s on 16 vCPUs (Intel Xeon).", "Together these used 49 vCPU-minutes."]}}